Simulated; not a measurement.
{"formula": "Ba3Rh2In3", "space_group": "Cmcm", "property": "Bader charges", "method": {"name": "r²SCAN, with Bader's analysis of the density", "program": "our DFT code", "known_error": "In our tests on over 100 crystals, our DFT code's and VASP's mean charges of an element differed by 0.01 e in the median, and by about 0.3 e at most, in perchlorates, where our DFT code's match a calculation with all the electrons."}, "notes": ["Sites are numbered by element in the order of the structure's list, and are given only where an element's atoms differ by 0.05 e or more.", "A Bader charge is not an oxidation state: in a salt it's usually smaller, and in an alloy it also counts how the atoms share the space.", "Our own script averages the atoms' charges, and gives any maximum of the density on a bond between two like atoms of a non-metal or metalloid to those atoms.", "Electrons between the atoms, as in an electride, count as an atom's unless the density has a maximum there."], "structure": {"cell": {"a": 4.513, "b": 12.562, "c": 17.13}, "sites": [["Ba", "4c", 0, 0.15, 0.25], ["Ba", "8f", 0, 0.4448, 0.1036], ["Rh", "8f", 0, 0.2626, 0.612], ["In", "4c", 0, 0.8514, 0.25], ["In", "8f", 0, 0.1733, 0.0373]], "relaxed_in": "r²SCAN", "starting_structure": "a calculated one from the Alexandria database"}, "values": {"mean_charges_e": {"Ba": 1.13, "Rh": -1.2, "In": -0.33}, "charges_of_unlike_sites_e": {"In1": -0.71, "In2": -0.14}, "mean_basin_volumes_Å3": {"Ba": 30.2, "Rh": 28.8, "In": 31.5}}, "ground_state": {"method": "r²SCAN", "program": "our DFT code", "energy_above_hull_meV_per_atom": 25, "magnetic_order": "none"}, "run_times": {"this_property": ["Our DFT code, r²SCAN single point with Bader charges (16 atoms, 192 k-points): 24 s on 16 vCPUs (AMD EPYC)."]}}